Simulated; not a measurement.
{"formula": "YPdSb", "space_group": "F-43m", "property": "band gap under pressure", "method": {"name": "r²SCAN, from cells of slightly less and more volume with the shape and atoms relaxed, at 0 K", "program": "dft", "known_error": "In our tests of r²SCAN on nine mostly stiff crystals without moments, the gap's dE/d ln V was on average 1.0 eV from the measured one and its dE/dP 7 meV per GPa, though a soft crystal's error per GPa can be many times that."}, "notes": ["The slopes leave out spin–orbit coupling, which can change them."], "caution": "Some of these results are doubtful; see the notes after them.", "values": {"gap_slope_with_pressure_meV_per_GPa": 2.9, "gap_slope_with_log_volume_eV": -0.27, "least_direct_gap_slope_with_log_volume_eV": -1.99, "hydrostatic_bulk_modulus_GPa": 95.5}, "structure": {"cell": {"a": 6.575}, "sites": [["Y", "4a", 0, 0, 0], ["Pd", "4c", 0.25, 0.25, 0.25], ["Sb", "4b", 0.5, 0.5, 0.5]], "relaxed_in": "r²SCAN", "starting_structure": "a calculated one from the Materials Project"}, "ground_state": {"method": "r²SCAN", "program": "dft", "energy_above_hull_meV_per_atom": 0, "band_gap_eV": 0.29, "band_gap_with_spin_orbit_eV": 0.21, "magnetic_order": "none"}, "notes_on_the_results": {"notes": ["With 1% less and more volume (steps of 0.01 in ln V), and the shape and atoms relaxed, the pressure changes by +0.98 and −0.93 GPa, which is a bulk modulus of 95.5 GPa.", "The r²SCAN gap changes by +3 meV when squeezed and by −3 meV when stretched, so dE/d ln V is −0.27 eV and dE/dP is 2.9 meV per GPa.", "The least direct gap changes by +20 meV when squeezed and by −20 meV when stretched, so its dE/d ln V is −1.99 eV and its dE/dP is 20.8 meV per GPa.", "A slope of under 1 eV in the volume is within the method's error, so even its sign is unsure.", "The remaining notes are on the crystal's structure and ground state.", "Without spin–orbit coupling, a narrow gap in r²SCAN of a compound of Sb, Te, Hg or Tl can be too wide as well as too narrow."]}, "run_times": {"this_property": ["r²SCAN relaxation in a fixed cell, 3 runs (3 atoms, 8×8×8 k-mesh, 1 step): 8 s each on 4 vCPUs (AMD EPYC), summing to 24 s.", "r²SCAN single point with band energies, 3 runs (3 atoms, 7×7×7 k-mesh, bands at 73 k-points): 7 to 9 s each on 4 vCPUs (AMD EPYC), summing to 25 s.", "Together these used 3.3 vCPU-minutes."]}}